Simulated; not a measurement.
{"formula": "RuZn3", "space_group": "I4/mmm", "property": "Bader charges", "method": {"name": "r²SCAN, with Bader's analysis of the density", "program": "our DFT code", "known_error": "In our tests on over 100 crystals, our DFT code's and VASP's mean charges of an element differed by 0.01 e in the median, and by about 0.3 e at most, in perchlorates, where our DFT code's match a calculation with all the electrons."}, "notes": ["A Bader charge is not an oxidation state: in a salt it's usually smaller, and in an alloy it also counts how the atoms share the space.", "Our own script averages the atoms' charges, and gives any maximum of the density on a bond between two like atoms of a non-metal or metalloid to those atoms.", "Electrons between the atoms, as in an electride, count as an atom's unless the density has a maximum there.", "The remaining notes are on the crystal's structure and ground state.", "A crystal with this formula and space group has been made, but this one began from another, predicted structure, and needn't have the same arrangement of atoms.", "r²SCAN can give a metal moments that are too large, or that the real one lacks, and can choose the wrong order."], "caution": "The crystal's structure or ground state is in some doubt; see the notes after the results.", "structure": {"cell": {"a": 3.66, "c": 8.089}, "sites": [["Ru", "2a", 0, 0, 0], ["Zn", "2b", 0, 0, 0.5], ["Zn", "4d", 0, 0.5, 0.25]], "relaxed_in": "r²SCAN", "starting_structure": "a calculated one from the Alexandria database"}, "values": {"mean_charges_e": {"Ru": -0.59, "Zn": 0.2}, "mean_basin_volumes_Å3": {"Ru": 17.7, "Zn": 12.2}}, "ground_state": {"method": "r²SCAN", "program": "our DFT code", "energy_above_hull_meV_per_atom": 61, "magnetic_order": "ferromagnetic"}, "notes_on_the_results": {"notes": ["The remaining notes are on the crystal's structure and ground state.", "The crystal lies 61 meV per atom above another structure of this formula, a measured one (COD 7007706) in space group I4/mmm too but with its atoms arranged differently.", "The ground state leaves out spin–orbit coupling, which is strong on Ru, and can change or remove the moments, and with them the order and any gap."]}, "run_times": {"this_property": ["Our DFT code, r²SCAN single point with Bader charges (4 atoms, 3,888 k-points, spin-polarised): 42 s on 4 vCPUs (AMD EPYC)."]}}